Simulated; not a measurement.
{"formula": "Ba4Ga2O", "space_group": "P2_1/m", "property": "Bader charges", "method": {"name": "r²SCAN+rVV10, with Bader's analysis of the density", "program": "our DFT code", "known_error": "In our tests on over 100 crystals, our DFT code's and VASP's mean charges of an element differed by 0.01 e in the median, and by about 0.3 e at most, in perchlorates, where our DFT code's match a calculation with all the electrons."}, "notes": ["Sites are numbered by element in the order of the structure's list, and are given only where an element's atoms differ by 0.05 e or more.", "A Bader charge is not an oxidation state: in a salt it's usually smaller, and in an alloy it also counts how the atoms share the space.", "Our own script averages the atoms' charges, and gives any maximum of the density on a bond between two like atoms of a non-metal or metalloid to those atoms.", "Electrons between the atoms, as in an electride, count as an atom's unless the density has a maximum there.", "The remaining notes are on the crystal's structure and ground state.", "r²SCAN+rVV10 can give a metal moments that are too large, or that the real one lacks, and can choose the wrong order."], "caution": "The crystal's structure or ground state is in some doubt; see the notes after the results.", "structure": {"cell": {"a": 8.016, "b": 7.36, "c": 8.819, "beta": 104.75}, "sites": [["Ba", "2e", 0.0601, 0.25, 0.3709], ["Ba", "2e", 0.5948, 0.25, 0.4483], ["Ba", "4f", 0.2793, 0.5058, 0.0708], ["Ga", "2e", 0.025, 0.25, 0.7634], ["Ga", "2e", 0.3314, 0.25, 0.739], ["O", "2e", 0.3132, 0.25, 0.2617]], "relaxed_in": "r²SCAN+rVV10", "starting_structure": "a calculated one from the Alexandria database"}, "values": {"mean_charges_e": {"Ba": 1.09, "Ga": -1.46, "O": -1.46}, "charges_of_unlike_sites_e": {"Ba1": 1.14, "Ba2": 1.1, "Ba3": 1.07, "Ga1": -1.43, "Ga2": -1.49}, "mean_basin_volumes_Å3": {"Ba": 34.9, "Ga": 47.1, "O": 17.8}}, "ground_state": {"method": "r²SCAN+rVV10", "program": "our DFT code", "energy_above_hull_meV_per_atom": 84, "magnetic_order": "ferromagnetic", "kind_of_order_is_decided_in_this_method": false}, "notes_on_the_results": {"notes": ["The remaining notes are on the crystal's structure and ground state.", "The magnetic order is undecided, since no order with opposed spins was tried."]}, "run_times": {"this_property": ["Our DFT code, r²SCAN+rVV10 single point with Bader charges, 2 runs (14 atoms, 180 k-points, spin-polarised): 2.0 to 3.9 min each on 16 vCPUs (AMD EPYC)."]}}